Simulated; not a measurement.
{"material": "amorphous SiO₂/largely crystalline HfO₂ with an oxide layer of 50% Ta and 50% Y", "family": "dipole layers between amorphous silica and largely crystalline hafnia", "design": {"dopant": "Y", "codopant": "Ta", "share": 50}, "added_cations_1e14_per_cm2": {"Ta": 3.63, "Y": 3.63}, "method": "Learned potentials made this structure. NEP89 quenched the two films, and PET-MAD relaxed them, and then, with every mass set to 25 u, melted the middle of the stack at 5000 K, held it at 3200 K for 4.5 ps, cooled it to 1400 K in 9 ps and then to 100 K, and relaxed it. r²SCAN at 500 eV (PAW, Γ point, dipole correction) then relaxed it for up to 12 steps, towards 0.12 eV/Å. Atoms tagged 0 stayed where the potentials put them, and those tagged 2 moved as one body. The undoped stacks' and crystalline oxides' values were calculated beforehand in the DFT code, with the same PAW files. A threshold shift is the vacuum step of a blank, which is the same stack with a layer of HfO₂, less this stack's.", "check_against_measurements": "This method missed its check: for six elements, differences between mean shifts were 0.32 V off, where 0.25 was allowed and predicting no change gives 0.44. That supports a large change's direction, and not its size. The other quantities are unchecked. Measured with Y alone, in other stacks: −0.14 V for 0.1 nm of its oxide, and −0.22 V for 0.7 nm (Zheng et al., IEEE Transactions on Electron Devices, 2022).", "limits": "There is no silicon channel, gate metal or fixed charge, and the layer was put at the interface by hand. The potentials have no explicit long-range electrostatics. PET-MAD's energies favour large dipoles more than r²SCAN's do, so it probably exaggerates differences between layers. The slab's free faces can set its gap. The melt's height is fixed by an assumed volume for each oxide, which the added thickness mostly repeats.", "note": "This is one small glass. Its step scatters from glass to glass by 0.6 to 1.2 V, depending on the layer, so only the mean of many is a prediction. A state's shares are as the DFT code divides it among the atoms, and another division would give other shares.", "zero_of_the_shifts": "The blank only adds HfO₂ to HfO₂, which should shift nothing, yet its vacuum step lies 0.26 ± 0.05 V from that of the stack with no layer, for an unknown cause. So the zero of these shifts is unsure by about that much, and those from the blank were mostly more negative than the measured ones. This layer's mean shift is negative from the blank and positive from the stack with no layer, so the calculation doesn't show which way it moves a threshold.", "threshold_shift_of_all_cells_V": {"mean": -0.255, "standard_error": 0.076, "cells": 125, "mean_from_the_stack_with_no_layer": 0.014}, "r2SCAN": {"vacuum_step_hafnia_less_silica_eV": -0.757, "slab_gap_eV": 3.783, "highest_filled_state_shares": {"O": 0.95, "Si": 0.0, "Hf": 0.03, "Y": 0.01, "Ta": 0.0}, "lowest_empty_state_shares": {"O": 0.37, "Si": 0.01, "Hf": 0.1, "Y": 0.02, "Ta": 0.5}, "threshold_shift_V": -1.246, "largest_force_left_eV_per_angstrom": 0.285, "dopants": {"Ta": {"effective_coordination_number": 4.75, "oxygen_bond_angstrom": 1.919, "share_of_its_oxygens_on_Si": 0.37, "share_of_its_oxygens_on_Hf": 0.53}, "Y": {"effective_coordination_number": 5.69, "oxygen_bond_angstrom": 2.281, "share_of_its_oxygens_on_Si": 0.52, "share_of_its_oxygens_on_Hf": 0.52}}, "Si_O_Si_bridges": 40, "oxygens_on_one_Si": 16, "O_O_bonds": 0}, "structure_from_the_learned_potentials": {"cell_angstrom": [10.5, 10.5, 30.0], "elements": "O O Si O Si Si Si O O O O Si O O O O O O O Si O Si O Si O Si Si O O Si O Si O O O O O Si O O Si O Si Si O O Si O O O O Si Si O O O Si O Si O O O O O O O O Si O Si Si O Hf O O Hf O Hf O O Hf O Hf O O O O O Hf Hf O O Hf O O O O Hf O O Hf O O O O O O O Hf Hf O O O O Hf O Hf O Hf Hf O O Hf Hf Hf O O Hf O O Hf O Hf O O O O Hf O Hf O O O O Y O Y O O Ta O O O Y O O Y Ta O O O O O O Ta Ta O O", "tags": "011100011011011010010101011011011011110001000101111110110001100010011101221111111222212112211211212112111122122121222221122211212222211122112121111111111111111111111111", "positions_angstrom": [[1.367, 3.552, 9.17], [10.144, 5.382, 13.614], [5.094, 4.364, 10.273], [4.002, 1.892, 13.746], [2.68, 0.043, 7.375], [1.785, 3.06, 7.674], [7.221, 2.867, 6.059], [5.33, 8.166, 13.461], [6.957, 6.237, 13.309], [1.906, 1.447, 7.607], [6.917, 8.553, 11.535], [4.142, 7.676, 14.423], [5.672, 4.278, 8.762], [4.235, 6.185, 15.019], [1.144, 8.832, 11.92], [3.459, 10.0, 8.721], [0.536, 0.811, 11.43], [0.466, 3.497, 6.749], [2.461, 7.602, 8.701], [0.099, 1.725, 12.722], [6.526, 1.433, 5.658], [0.215, 9.78, 10.975], [8.234, 2.994, 7.411], [7.577, 9.832, 10.745], [9.153, 5.465, 6.681], [2.731, 8.755, 12.275], [9.219, 5.119, 15.003], [6.089, 9.77, 6.892], [7.043, 0.808, 11.216], [6.84, 7.807, 13.004], [8.081, 5.749, 9.0], [7.751, 4.976, 10.38], [9.125, 9.634, 11.132], [5.876, 3.805, 6.272], [1.38, 2.157, 13.67], [1.086, 5.047, 11.352], [6.213, 5.376, 10.907], [2.116, 4.05, 10.55], [10.291, 7.312, 7.994], [7.688, 7.738, 7.469], [4.943, 3.433, 7.583], [8.717, 6.466, 15.678], [8.811, 6.591, 7.802], [9.366, 3.856, 6.529], [3.839, 0.305, 6.227], [3.602, 8.463, 10.896], [5.399, 0.698, 6.624], [3.543, 4.834, 10.286], [7.742, 3.338, 10.489], [2.805, 7.508, 13.411], [3.281, 10.002, 13.128], [10.161, 4.74, 12.089], [6.783, 2.395, 11.454], [5.242, 8.067, 8.682], [5.265, 2.925, 11.023], [9.999, 3.146, 12.157], [3.756, 8.474, 9.253], [8.5, 3.417, 5.139], [6.584, 8.789, 8.059], [3.98, 8.878, 15.496], [8.939, 5.468, 11.358], [1.533, 9.385, 7.079], [3.312, 3.668, 7.372], [7.314, 9.8, 9.108], [7.957, 8.564, 13.99], [0.505, 9.265, 9.471], [5.182, 1.82, 7.814], [0.903, 8.036, 17.374], [6.88, 2.781, 13.026], [2.8, 2.76, 13.122], [1.046, 8.33, 8.257], [10.303, 8.401, 16.248], [8.48, 9.648, 23.326], [4.982, 0.584, 24.853], [4.776, 9.485, 18.287], [1.646, 0.161, 19.274], [1.467, 9.63, 21.029], [7.207, 3.637, 17.259], [8.332, 4.219, 21.278], [1.732, 6.702, 16.883], [10.2, 3.148, 20.712], [10.227, 5.516, 23.045], [1.476, 4.397, 23.33], [3.23, 0.26, 23.042], [3.228, 5.508, 23.035], [8.596, 10.304, 16.231], [10.23, 0.265, 23.034], [7.992, 4.05, 15.143], [4.172, 4.147, 17.414], [6.73, 6.984, 24.427], [1.478, 0.582, 24.855], [4.863, 9.268, 21.213], [6.732, 9.641, 20.475], [1.475, 3.024, 24.804], [3.158, 4.264, 13.616], [0.19, 4.119, 18.842], [4.975, 3.026, 24.808], [8.898, 0.745, 18.091], [3.228, 2.982, 22.848], [3.44, 1.301, 19.357], [5.316, 0.893, 18.18], [8.477, 5.836, 24.861], [3.621, 7.28, 19.0], [1.46, 4.24, 21.189], [1.64, 7.078, 20.927], [1.158, 1.835, 20.492], [10.228, 8.239, 22.848], [6.729, 8.237, 22.844], [7.121, 6.033, 20.673], [10.23, 6.986, 24.432], [4.979, 5.834, 24.85], [5.156, 6.328, 21.242], [10.23, 2.989, 22.847], [8.541, 9.567, 21.242], [3.23, 6.981, 24.423], [3.229, 8.233, 22.839], [10.23, 1.732, 24.428], [6.731, 0.265, 23.036], [6.73, 1.73, 24.432], [3.073, 2.904, 20.652], [8.666, 2.123, 19.729], [8.48, 0.582, 24.854], [1.479, 9.647, 23.326], [3.229, 1.731, 24.432], [10.281, 8.358, 20.612], [4.964, 3.665, 21.168], [8.478, 8.278, 24.8], [3.701, 7.579, 20.976], [4.978, 8.276, 24.797], [8.481, 3.024, 24.802], [4.978, 4.393, 23.329], [6.73, 5.512, 23.038], [8.479, 4.399, 23.332], [4.237, 1.029, 16.444], [3.109, 4.185, 19.131], [7.205, 4.635, 19.132], [1.481, 8.276, 24.798], [4.98, 9.647, 23.326], [7.259, 10.231, 18.645], [6.719, 2.94, 20.53], [1.481, 5.835, 24.856], [6.991, 1.676, 17.079], [6.724, 2.986, 22.851], [10.1, 10.052, 19.18], [5.718, 4.587, 13.958], [2.528, 2.808, 11.501], [7.816, 1.525, 14.763], [6.784, 8.074, 16.712], [5.614, 3.758, 15.995], [8.413, 8.428, 15.797], [9.504, 1.046, 13.642], [0.132, 7.466, 18.738], [6.494, 7.689, 19.462], [1.963, 5.58, 14.931], [0.769, 1.472, 17.742], [5.116, 5.846, 17.558], [1.663, 5.886, 19.219], [4.324, 0.232, 14.716], [2.313, 3.874, 16.556], [1.834, 9.269, 17.847], [6.096, 0.224, 14.46], [8.797, 6.95, 20.787], [0.017, 4.523, 15.815], [9.16, 2.708, 17.046], [0.538, 3.24, 17.24], [5.311, 7.715, 17.992], [5.486, 3.008, 18.51], [6.053, 1.086, 20.315]]}, "structure_after_r2SCAN": {"cell_angstrom": [10.5, 10.5, 30.0], "elements": "O O Si O Si Si Si O O O O Si O O O O O O O Si O Si O Si O Si Si O O Si O Si O O O O O Si O O Si O Si Si O O Si O O O O Si Si O O O Si O Si O O O O O O O O Si O Si Si O Hf O O Hf O Hf O O Hf O Hf O O O O O Hf Hf O O Hf O O O O Hf O O Hf O O O O O O O Hf Hf O O O O Hf O Hf O Hf Hf O O Hf Hf Hf O O Hf O O Hf O Hf O O O O Hf O Hf O O O O Y O Y O O Ta O O O Y O O Y Ta O O O O O O Ta Ta O O", "tags": "011100011011011010010101011011011011110001000101111110110001100010011101221111111222212112211211212112111122122121222221122211212222211122112121111111111111111111111111", "positions_angstrom": [[1.367, 3.552, 9.17], [10.297, 5.564, 13.414], [5.126, 4.344, 10.27], [4.173, 1.865, 13.55], [2.68, 0.043, 7.375], [1.785, 3.06, 7.674], [7.221, 2.867, 6.059], [5.509, 8.034, 13.392], [7.306, 6.288, 13.191], [1.906, 1.447, 7.607], [6.989, 8.54, 11.424], [4.342, 7.645, 14.42], [5.672, 4.278, 8.762], [4.374, 6.141, 15.023], [1.211, 8.844, 11.935], [3.459, 10.0, 8.721], [0.698, 0.83, 11.39], [0.466, 3.497, 6.749], [2.461, 7.602, 8.701], [0.281, 1.812, 12.642], [6.526, 1.433, 5.658], [0.288, 9.809, 10.98], [8.234, 2.994, 7.411], [7.642, 9.85, 10.713], [9.153, 5.465, 6.681], [2.801, 8.74, 12.279], [9.388, 5.353, 14.81], [6.089, 9.77, 6.892], [7.069, 0.802, 11.187], [7.048, 7.835, 12.905], [8.081, 5.749, 9.0], [7.801, 4.936, 10.351], [9.191, 9.73, 11.121], [5.876, 3.805, 6.272], [1.556, 2.284, 13.595], [1.222, 5.15, 11.258], [6.27, 5.307, 10.953], [2.187, 4.078, 10.49], [10.291, 7.312, 7.994], [7.688, 7.738, 7.469], [4.943, 3.433, 7.583], [8.999, 6.705, 15.534], [8.811, 6.591, 7.802], [9.366, 3.856, 6.529], [3.839, 0.305, 6.227], [3.642, 8.453, 10.89], [5.399, 0.698, 6.624], [3.603, 4.863, 10.229], [7.795, 3.304, 10.382], [2.976, 7.505, 13.417], [3.387, 9.951, 13.143], [10.296, 4.813, 11.962], [6.842, 2.386, 11.371], [5.242, 8.067, 8.682], [5.308, 2.89, 10.973], [10.193, 3.22, 12.029], [3.756, 8.474, 9.253], [8.5, 3.417, 5.139], [6.584, 8.789, 8.059], [4.382, 8.818, 15.531], [9.035, 5.451, 11.234], [1.533, 9.385, 7.079], [3.312, 3.668, 7.372], [7.314, 9.8, 9.108], [8.199, 8.704, 13.719], [0.505, 9.265, 9.471], [5.182, 1.82, 7.814], [1.24, 8.245, 17.017], [7.016, 2.858, 12.901], [2.996, 2.8, 12.988], [1.046, 8.33, 8.257], [10.686, 8.663, 15.86], [8.873, 9.84, 22.952], [5.375, 0.775, 24.48], [5.192, 9.681, 18.162], [2.011, 0.378, 18.929], [1.878, 9.829, 20.658], [7.39, 3.938, 16.993], [8.755, 4.428, 20.934], [2.022, 6.881, 16.528], [10.577, 3.34, 20.372], [10.62, 5.707, 22.671], [1.868, 4.588, 22.956], [3.623, 0.452, 22.668], [3.621, 5.699, 22.662], [8.917, 10.542, 15.954], [10.623, 0.457, 22.66], [8.166, 4.29, 14.936], [4.48, 4.614, 17.0], [7.123, 7.175, 24.053], [1.871, 0.774, 24.481], [5.228, 9.523, 20.865], [7.089, 9.813, 20.096], [1.868, 3.216, 24.431], [3.418, 4.316, 13.367], [0.514, 4.302, 18.517], [5.368, 3.217, 24.434], [9.253, 0.977, 17.811], [3.62, 3.173, 22.474], [3.8, 1.525, 19.052], [5.62, 1.153, 17.936], [8.87, 6.027, 24.487], [4.05, 7.278, 18.513], [1.84, 4.466, 20.817], [2.033, 7.319, 20.508], [1.549, 2.052, 20.132], [10.621, 8.43, 22.474], [7.122, 8.428, 22.47], [7.445, 6.266, 20.323], [10.622, 7.177, 24.059], [5.372, 6.026, 24.476], [5.48, 6.643, 20.895], [10.623, 3.181, 22.473], [8.904, 9.776, 20.872], [3.623, 7.172, 24.049], [3.622, 8.425, 22.466], [10.624, 1.924, 24.054], [7.124, 0.456, 22.663], [7.123, 1.922, 24.058], [3.458, 3.167, 20.263], [9.043, 2.282, 19.473], [8.873, 0.774, 24.48], [1.872, 9.839, 22.952], [3.622, 1.922, 24.059], [10.613, 8.582, 20.238], [5.358, 3.933, 20.806], [8.872, 8.469, 24.426], [4.042, 7.885, 20.526], [5.371, 8.467, 24.424], [8.874, 3.216, 24.428], [5.372, 4.584, 22.956], [7.123, 5.703, 22.664], [8.872, 4.591, 22.958], [4.437, 1.06, 16.253], [3.44, 4.427, 18.729], [7.564, 4.766, 18.873], [1.874, 8.467, 24.425], [5.373, 9.838, 22.952], [7.662, 10.425, 18.326], [7.128, 3.138, 20.269], [1.874, 6.026, 24.482], [7.26, 1.918, 16.85], [7.117, 3.177, 22.477], [10.48, 10.261, 18.869], [5.912, 4.683, 13.7], [2.614, 2.805, 11.383], [7.959, 1.689, 14.641], [7.128, 8.4, 16.374], [5.764, 3.813, 15.648], [8.765, 8.683, 15.502], [9.663, 1.174, 13.544], [0.435, 7.683, 18.362], [6.87, 7.881, 19.078], [2.09, 5.642, 14.65], [1.053, 1.63, 17.395], [5.942, 5.99, 17.183], [1.955, 6.067, 18.861], [4.546, 0.257, 14.588], [2.555, 4.074, 16.241], [2.206, 9.439, 17.526], [6.309, 0.26, 14.284], [9.135, 7.164, 20.427], [0.205, 4.73, 15.576], [9.412, 2.924, 16.789], [0.802, 3.41, 16.921], [5.654, 7.934, 17.591], [5.677, 3.308, 18.106], [6.424, 1.317, 19.955]]}, "run_times": ["melt and quench of 2 cells with the learned potential PET-MAD, 64 runs (168 atoms): 2,266 to 6,217 s each on 4 vCPUs (AMD EPYC, Intel Xeon).", "r²SCAN relaxation, 128 runs (168 atoms): 132 to 744 s each on 16 vCPUs (AMD EPYC, Intel Xeon).", "HSE06 single point, 4 runs (168 atoms): 416 to 631 s each on 16 vCPUs (AMD EPYC)."]}